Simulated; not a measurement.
{"formula": "Sr8Zn2In", "space_group": "C2/m", "property": "Bader charges", "method": {"name": "r²SCAN, with Bader's analysis of the density", "program": "our DFT code", "known_error": "In our tests on over 100 crystals, our DFT code's and VASP's mean charges of an element differed by 0.01 e in the median, and by about 0.3 e at most, in perchlorates, where our DFT code's match a calculation with all the electrons."}, "notes": ["Sites are numbered by element in the order of the structure's list, and are given only where an element's atoms differ by 0.05 e or more.", "A Bader charge is not an oxidation state: in a salt it's usually smaller, and in an alloy it also counts how the atoms share the space.", "Our own script averages the atoms' charges, and gives any maximum of the density on a bond between two like atoms of a non-metal or metalloid to those atoms.", "The remaining notes are on the crystal's structure and ground state.", "r²SCAN can give a metal moments that are too large, or that the real one lacks, and can choose the wrong order."], "caution": "Some of these results are doubtful; see the notes after them.", "values": {"mean_charges_e": null}, "structure": {"cell": {"a": 10.195, "b": 14.996, "c": 6.146, "beta": 104.62}, "sites": [["Sr", "4g", 0, 0.2381, 0], ["Sr", "4i", 0.3704, 0, 0.1923], ["Sr", "8j", 0.193, 0.1296, 0.5874], ["Zn", "4h", 0, 0.3166, 0.5], ["In", "2a", 0, 0, 0]], "relaxed_in": "r²SCAN", "starting_structure": "a calculated one from the Alexandria database"}, "ground_state": {"method": "r²SCAN", "program": "our DFT code", "energy_above_hull_meV_per_atom": 77, "magnetic_order": "ferromagnetic"}, "notes_on_the_results": {"notes": ["A run for this analysis departs from the ground state's: a moment differs by 0.28 μB. So one of the two isn't converged, or they are in different states. For that reason its figures, which follow, don't count as the crystal's values.", "Bader charges, in e, as each element's mean: Sr +1.00, Zn −2.61 and In −2.81.", "Where an element's atoms differ, their charges by site are: Sr1 +1.02, Sr2 +1.09 and Sr3 +0.95.", "The atoms' regions have mean volumes, in Å³, of: Sr 30.5, Zn 64.4 and In 81.8."]}, "run_times": {"this_property": ["Our DFT code, r²SCAN single point with Bader charges, 2 runs (11 atoms, 200 k-points, spin-polarised): 1.8 to 2.4 min each on 16 vCPUs (AMD EPYC)."]}}